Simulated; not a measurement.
{"formula": "ScMgInSn", "space_group": "Pmmm", "property": "Mössbauer parameters", "of": {"nucleus": "119Sn"}, "method": {"name": "r²SCAN", "program": "dft", "known_error": "In our tests its isomer shifts missed 27 measured ones by 0.12 mm/s on average, and its splittings were typically a quarter off, and too large for tin(II)."}, "notes": ["The parameters are for atoms at rest. Velocities are for the γ ray of 23.87 keV. The splitting has the sign of eQVzz, for the excited level's tabulated quadrupole moment Q of −132 mb (Stone, IAEA, INDC(NDS)-0833, 2021).", "The isomer shift is against CaSnO₃ or SnO₂, from the density at the nucleus by a straight line that is fitted to the measured shifts of 27 sites. How well it ranks similar crystals hasn't been tested.", "Spin–orbit coupling is left out, which can move the gradients at and beside In and Sn. In our tests it moved some heavy elements' by next to nothing, and Bi's in Bi₂Se₃ by over half."], "structure": {"cell": {"a": 4.297, "b": 4.5, "c": 4.583}, "sites": [["Sc", "1a", 0, 0, 0], ["Mg", "1g", 0, 0.5, 0.5], ["In", "1d", 0.5, 0, 0.5], ["Sn", "1f", 0.5, 0.5, 0]], "relaxed_in": "r²SCAN", "starting_structure": "a calculated one from the Alexandria database"}, "values": {"sites": {"Sn": {"isomer_shift_mm_per_s": 1.99, "quadrupole_splitting_mm_per_s": -1.4, "Vzz_1e21_V_per_m2": 15.4, "asymmetry": 0.79, "Vzz_axis": "along c"}}}, "ground_state": {"method": "r²SCAN", "program": "dft", "energy_above_hull_meV_per_atom": 41, "magnetic_order": "none"}, "notes_on_the_results": {"notes": ["By Löwdin's projections, Sn's valence shell holds 1.46 s and 3.23 p electrons, of which the p orbital along the axis of Vzz holds 0.95 electrons, and the two across it 1.14 each on average. These counts move charge from anions to cations, so they compare only between sites with like neighbours, and to about 0.03 electron. In our tests an imbalance of under 0.2 electron followed the gradient poorly. In a few test crystals an s electron was worth about +3.6 mm/s of shift, and a p electron −0.4."]}, "run_times": {"this_property": ["r²SCAN single point with electric field gradients, 2 runs (4 atoms): 12 s (4,368 k-points) and 25 s (11,628 k-points) on 16 vCPUs (AMD EPYC).", "r²SCAN single point (4 atoms, 2,420 k-points): 32 s on 4 vCPUs (AMD EPYC).", "Together these used 12 vCPU-minutes."]}}